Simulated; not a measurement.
{"formula": "LiSrSeI", "space_group": "R-3m", "property": "relaxed structure and formation energy", "method": {"name": "r²SCAN+rVV10", "program": "dft", "known_error": "On layered crystals in our tests, it missed measured formation enthalpies by 0.08 eV per atom and volumes by 1.9% on average. Its competing phases and elements may have used any of our builds. Put on one zero, their energies agreed within 0.13 meV per atom in nine of ten, but about one magnetic run in fifty ended in another state."}, "notes": ["A learned potential took the relaxation's first steps, and DFT finished it. No distortion of lower symmetry was looked for, except any that an order of spins or orbitals brings, so the crystal may be unstable against one.", "The values with spin–orbit coupling rest on a further run, with no atom moved. All the others leave it out.", "The hull is built from a list of measured and predicted phases of these elements, in the same method. Most of those were relaxed by a learned potential and then loosely by DFT, which in a few left the potential's cell as it was.", "Our list of phases has no other structure of this formula, so none was compared.", "The gap in r²SCAN+rVV10 is typically 20 to 30% too narrow, by our tests.", "With spin–orbit coupling a gap in r²SCAN+rVV10 is usually too narrow, so it needn't be nearer the real one than the gap without."], "values": {"formation_energy_eV_per_atom": -1.825, "energy_above_hull_meV_per_atom": 51, "cohesive_energy_eV_per_atom": 3.76, "band_gap_eV": 3.54, "gap_is_direct": false, "least_direct_gap_eV": 4.01, "density_g_per_cm3": 4.06, "volume_Å3_per_atom": 30.71, "magnetic_order": "none", "formation_energy_with_spin_orbit_eV_per_atom": -1.818, "band_gap_with_spin_orbit_eV": 3.29, "least_direct_gap_with_spin_orbit_eV": 3.78, "dimensions_of_bonding": 2, "is_polar": false, "nearest_neighbours_Å": {"Li–Se": 2.55, "Sr–Se": 3.13, "Sr–I": 3.23}, "neighbours": {"Li": "4 Se (1 at 2.55 and 3 at 2.70 Å) [LiSe₄ tetrahedron]", "Sr": "3 Se at 3.13 Å and 3 I at 3.23 Å [SrSe₃I₃ octahedron]", "Se": "4 Li (1 at 2.55 and 3 at 2.70 Å) and 3 Sr at 3.13 Å", "I": "3 Sr at 3.23 Å"}, "shortest_distances_of_other_pairs_Å": {"Li–Li": 3.08, "Li–Sr": 3.69}, "lowest_mixture_of_other_formulas": [{"formula": "LiI", "space_group": "Fm-3m", "share_of_atoms": 0.5, "formation_energy_eV_per_atom": -1.365, "structure_is_from": "the Materials Project"}, {"formula": "SrSe", "space_group": "Fm-3m", "share_of_atoms": 0.5, "formation_energy_eV_per_atom": -2.388, "structure_is_from": "the Materials Project"}], "energy_above_that_mixture_meV_per_atom": 51}, "structure": {"cell": {"a": 4.442, "c": 43.124}, "sites": [["Li", "6c", 0, 0, 0.1864], ["Sr", "6c", 0, 0, 0.4189], ["Se", "6c", 0, 0, 0.1272], ["I", "6c", 0, 0, 0.2934]], "relaxed_in": "r²SCAN+rVV10", "before_relaxation": {"source": "a calculated one from the Alexandria database", "space_group": "R-3m", "cell": {"a": 4.497, "c": 45.361}, "sites": [["Li", "6c", 0, 0, 0.1856], ["Sr", "6c", 0, 0, 0.4223], ["Se", "6c", 0, 0, 0.1288], ["I", "6c", 0, 0, 0.2878]]}}, "notes_on_the_results": {"notes": ["Through its 4 Se, Li shares edges with 3 Li and 3 Sr, and corners with 6 Li (Li–Se–Li 111°) and 6 Sr. Through its 3 Se and 3 I, Sr shares edges with 3 Li and 6 Sr, and corners with 6 Li.", "The strongest bonds, judged by their lengths, form layers, and the shortest contact between those is I–I at 4.30 Å.", "The formation energy is relative to bcc Li, fcc Sr (ferromagnetic in r²SCAN+rVV10, unlike the real metal; the moments lower that metal by about 8 meV per Sr atom), trigonal Se and solid I₂.", "No moments survive from a start with parallel spins.", "The band gap is indirect, from Γ to the zone-boundary point k = (0, 0.5, 1). The least direct gap lies at the zone-boundary point k = (0, 0.5, 1). Here k is in the reciprocal axes of the conventional cell."]}, "run_times": {"relaxation_and_ground_state": ["The learned potential PET-MAD, first guess at the structure, which DFT may not use (8 atoms): 12 s on 4 vCPUs (AMD EPYC).", "r²SCAN+rVV10 single point, 2 runs (8 atoms): 6 s (25 k-points) and 14 s (49 k-points, spin-polarised) on 4 vCPUs (Intel Xeon).", "r²SCAN+rVV10 relaxation (8 atoms, 49 k-points, 6 steps): 21 s on 4 vCPUs (Intel Xeon).", "r²SCAN+rVV10 relaxation (8 atoms, 169 k-points, 2 steps): 8 s on 16 vCPUs (Intel Xeon).", "r²SCAN+rVV10 single point with band energies, 2 runs (8 atoms, 49 k-points): 8 s (bands at 9 k-points) and 17 s (bands at 42 k-points) on 4 vCPUs (Intel Xeon).", "r²SCAN+rVV10+SOC single point with band energies, 2 runs (8 atoms, 25 k-points): 7 s (bands at 8 k-points) and 9 s (with a search for the band edges over many further k-points) on 16 vCPUs.", "Together these used 12 vCPU-minutes."]}}